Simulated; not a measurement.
{"formula": "Ca3Mg11", "space_group": "Immm", "property": "electric field gradients and quadrupole couplings", "method": {"name": "r²SCAN", "program": "dft", "known_error": "In our tests on 74 crystals, 83 quadrupole couplings of various elements lay typically 10% from the measured ones, and within 25% four times in five, though small ones can be far off."}, "caution": "Some of these results are doubtful; see the notes after them.", "values": {"sites": null}, "structure": {"cell": {"a": 5.071, "b": 10.306, "c": 14.631}, "sites": [["Ca", "2a", 0, 0, 0], ["Ca", "4i", 0, 0, 0.2945], ["Mg", "2d", 0.5, 0, 0.5], ["Mg", "4h", 0, 0.1785, 0.5], ["Mg", "8l", 0, 0.2838, 0.1293], ["Mg", "8l", 0, 0.3552, 0.3324]], "relaxed_in": "r²SCAN", "starting_structure": "a calculated one from the Alexandria database"}, "ground_state": {"method": "r²SCAN", "program": "dft", "energy_above_hull_meV_per_atom": 81, "magnetic_order": "none"}, "notes_on_the_results": {"notes": ["The gradients are for atoms at rest. Vzz is the tensor's principal value of largest size, in 10²¹ V/m², and η its asymmetry. C_Q is the size of eQVzz/h, for ²⁵Mg, which has spin 5/2 and Q = +199 mb (Stone, IAEA, INDC(NDS)-0833, 2021). A site's number counts its element's sites in the structure's order. None is given as a value, since a gradient at Mg didn't settle.", "The gradient at Mg1 didn't settle, since its Vzz of about −0.16 changes by 0.06 on a coarser mesh of k-points.", "At Mg2, Vzz = +0.89 along b and η = 0.46, so ²⁵Mg has C_Q = 4.29 MHz and its highest NQR line at 1.24 MHz.", "At Mg3, Vzz = +0.78 at 76° to its shortest bond (to Mg) and η = 0.71, so ²⁵Mg has C_Q = 3.76 MHz and its highest NQR line at 1.05 MHz.", "At Mg4, Vzz = +0.65 at 87° to its shortest bond (to Mg) and η = 0.90, so ²⁵Mg has C_Q = 3.14 MHz and its highest NQR line at 0.844 MHz.", "Vzz at other sites: Ca1 −1.34 (with η = 0.97, so of unsure sign), Ca2 +0.29.", "At another element's site that isn't called unsure, a coarser mesh of k-points may change the gradient by up to a quarter, or by 0.04 × 10²¹ V/m² where it is small."]}, "run_times": {"this_property": ["r²SCAN single point with electric field gradients, 2 runs (14 atoms): 9 s (288 k-points) and 12 s (540 k-points) on 16 vCPUs (AMD EPYC)."]}}